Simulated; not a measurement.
{"series": "recombinative desorption, as the reaction changes (crystal: Si; face: (001)-2×1 in a cell of four dimers; cover of the other sites: none; site: the two atoms of one dimer)", "what_changes": "the reaction", "about": "These values are gathered from the members' own records, and the series may have further members that aren't given here. A pair of members is compared in the methods that have both. The methods disagree on it if two put it in opposite orders, each by more than any stated margin, and it's otherwise too close to tell if one is within that margin. Signs are counted likewise. A percentage is null where the mean size is within the margin. Agreement between methods doesn't show that they're right.", "quantities": [{"quantity": "the largest rise on the whole way from the reactants to the products, any desorption included, in eV", "methods_and_checks": ["Plane-wave PAW DFT on slabs in the DFT code, with no zero-point terms. A learned potential proposed the structures, r²SCAN+rVV10 converged them, and any other method is a single point on those. This sort of step missed our check against measurements. Against 6 measured barriers to the desorption of H₂ from Si, Ge and diamond, and of HCl and HBr from Ge, with zero-point terms added and the lowest of our mechanisms for each, r²SCAN+rVV10 was off by 0.33 eV on average (15% of their mean size), and too high in 4. On the same structures the error was 0.34 eV (15%) in HSE06-D3(BJ), 0.43 eV (19%) in rev-vdW-DF2, 0.49 eV (21%) in RPBE. Of 8 differences over 0.3 eV between those cases, r²SCAN+rVV10 had the right sign in 8, and was off by 0.63 eV (39%) on average. Most of the references rest on desorption peaks with an assumed prefactor, and are uncertain by about 15%. The largest misses, on diamond, are each for one mechanism. RPBE has no dispersion term, so can put a state that dispersion binds, as it does a large adsorbed molecule, far too high. The methods' agreement is therefore also counted without it."], "members": [{"member": "Cl* + H* → HCl(g), at the two atoms of one dimer (Si–Cl and Si–H)", "note": "No saddle was found.", "r²SCAN+rVV10": 2.93, "HSE06-D3(BJ)": 2.85, "rev-vdW-DF2": 2.66, "RPBE": 2.32}, {"member": "H* + H* → H₂(g), at the two atoms of one dimer (Si–H and Si–H)", "r²SCAN+rVV10": 2.47, "HSE06-D3(BJ)": 2.44, "rev-vdW-DF2": 2.32, "RPBE": 2.32}], "agreement": {"margin": 0.03, "all methods but RPBE": {"on_each_member's_sign": {"agree": 2, "disagree": 0}, "on_each_pair's_order": {"agree": 1, "disagree": 0}}, "all methods": {"on_each_member's_sign": {"agree": 2, "disagree": 0}, "on_each_pair's_order": {"agree": 0, "disagree": 0, "too_close_to_tell": 1}}, "HSE06-D3(BJ) against r²SCAN+rVV10": {"on_each_member's_sign": {"agree": 2, "disagree": 0}, "on_each_pair's_order": {"agree": 1, "disagree": 0}, "mean_difference": -0.055, "mean_absolute_difference_as_percent_of_the_mean_size": 2.0, "mean_absolute_difference_in_changes_between_members_as_percent_of_their_mean_size": 10.9}, "rev-vdW-DF2 against r²SCAN+rVV10": {"on_each_member's_sign": {"agree": 2, "disagree": 0}, "on_each_pair's_order": {"agree": 1, "disagree": 0}, "mean_difference": -0.21, "mean_absolute_difference_as_percent_of_the_mean_size": 7.8, "mean_absolute_difference_in_changes_between_members_as_percent_of_their_mean_size": 26.1}, "RPBE against r²SCAN+rVV10": {"on_each_member's_sign": {"agree": 2, "disagree": 0}, "on_each_pair's_order": {"agree": 0, "disagree": 0, "too_close_to_tell": 1}, "mean_difference": -0.38, "mean_absolute_difference_as_percent_of_the_mean_size": 14.1, "mean_absolute_difference_in_changes_between_members_as_percent_of_their_mean_size": 100.0}}}, {"quantity": "the reaction energy, in eV", "methods_and_checks": ["Plane-wave PAW DFT on slabs in the DFT code, with no zero-point terms. A learned potential proposed the structures, r²SCAN+rVV10 converged them, and any other method is a single point on those. This sort of step missed our check against measurements. Against 6 measured barriers to the desorption of H₂ from Si, Ge and diamond, and of HCl and HBr from Ge, with zero-point terms added and the lowest of our mechanisms for each, r²SCAN+rVV10 was off by 0.33 eV on average (15% of their mean size), and too high in 4. On the same structures the error was 0.34 eV (15%) in HSE06-D3(BJ), 0.43 eV (19%) in rev-vdW-DF2, 0.49 eV (21%) in RPBE. Of 8 differences over 0.3 eV between those cases, r²SCAN+rVV10 had the right sign in 8, and was off by 0.63 eV (39%) on average. Most of the references rest on desorption peaks with an assumed prefactor, and are uncertain by about 15%. The largest misses, on diamond, are each for one mechanism. RPBE has no dispersion term, so can put a state that dispersion binds, as it does a large adsorbed molecule, far too high. The methods' agreement is therefore also counted without it."], "members": [{"member": "Cl* + H* → HCl(g), at the two atoms of one dimer (Si–Cl and Si–H)", "r²SCAN+rVV10": 2.93, "HSE06-D3(BJ)": 2.85, "rev-vdW-DF2": 2.66, "RPBE": 2.32}, {"member": "H* + H* → H₂(g), at the two atoms of one dimer (Si–H and Si–H)", "r²SCAN+rVV10": 2.1, "HSE06-D3(BJ)": 2.05, "rev-vdW-DF2": 1.83, "RPBE": 1.68}], "agreement": {"margin": 0.03, "all methods but RPBE": {"on_each_member's_sign": {"agree": 2, "disagree": 0}, "on_each_pair's_order": {"agree": 1, "disagree": 0}}, "all methods": {"on_each_member's_sign": {"agree": 2, "disagree": 0}, "on_each_pair's_order": {"agree": 1, "disagree": 0}}, "HSE06-D3(BJ) against r²SCAN+rVV10": {"on_each_member's_sign": {"agree": 2, "disagree": 0}, "on_each_pair's_order": {"agree": 1, "disagree": 0}, "mean_difference": -0.065, "mean_absolute_difference_as_percent_of_the_mean_size": 2.6, "mean_absolute_difference_in_changes_between_members_as_percent_of_their_mean_size": 3.6}, "rev-vdW-DF2 against r²SCAN+rVV10": {"on_each_member's_sign": {"agree": 2, "disagree": 0}, "on_each_pair's_order": {"agree": 1, "disagree": 0}, "mean_difference": -0.27, "mean_absolute_difference_as_percent_of_the_mean_size": 10.7, "mean_absolute_difference_in_changes_between_members_as_percent_of_their_mean_size": 0.0}, "RPBE against r²SCAN+rVV10": {"on_each_member's_sign": {"agree": 2, "disagree": 0}, "on_each_pair's_order": {"agree": 1, "disagree": 0}, "mean_difference": -0.515, "mean_absolute_difference_as_percent_of_the_mean_size": 20.5, "mean_absolute_difference_in_changes_between_members_as_percent_of_their_mean_size": 22.9}}}]}